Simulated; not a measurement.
{"formula": "Sr2SnO4", "space_group": "Cmce", "property": "barrier to an ion's migration", "of": {"ion": "O", "charge": -2, "mechanism": "vacancy", "path": "the easiest"}, "method": {"name": "r²SCAN in a supercell, on paths from nudged elastic bands in the learned potential PET-MAD", "program": "The DFT code, with UPET 0.3.1 and ASE 3.30 for the paths", "known_error": "For doubly charged ions in crystals without moments we have compared only four barriers with measurements, which plain r²SCAN missed by 0.1 to 0.3 eV, three of them too low."}, "notes": ["The barrier is the least energy, above the lowest form of one isolated vacancy, at which the hops that were found join into an endless path. The energy to make the vacancy, its binding to other defects, and zero-point motion are left out.", "The supercell has 84 atoms and repeats every 11.6 Å, with the crystal's lattice held. The vacancy is made by removing O²⁻, against a uniform background charge, so no polaron goes with it.", "The potential's own values come from structures that the learned potential PET-MAD relaxed and DFT didn't. The potential was trained on r²SCAN, and has no notion of charge.", "Within one search, any second potential only recalculates the energies, with no atom moved, and its figures aren't given here.", "An element's sites are numbered in the order in which the structure lists them.", "Fixed settings of the search for hops, unless a run says otherwise: BFGS relaxes the defect's forms to 0.015 eV/Å or for 150 steps, whichever comes first. A band starts with 5 to 9 images between its ends, and has springs of 1 eV/Å² and the improved tangent. FIRE moves it to 0.3 eV/Å or for 25 steps, and then, with its top image climbing and looser limits for the others, to 0.04 eV/Å or for 80 steps. A band that passes a resting place is split there. A top image that hasn't settled is then moved on its own, by BFGS. A hop is given up if its ends relax to other places, if over 0.12 eV/Å is left on its top image, or if an atom jumps over 2.2 Å between images. In a larger cell BFGS relaxes each form and saddle to 0.01 eV/Å or for 110 steps, with a saddle kept from moving along its band. Any band still running 120 minutes into the search is stopped, and so is any relaxation at 180 minutes.", "Fixed settings of DFT's correction of a hop: it takes up to 10 quasi-Newton steps, which start from the potential's force constants and move no atom over 0.2 Å. They end once the next is predicted to change the energy by under 0.02 eV, or 0.06 after the last that is allowed, and that change is added. A saddle whose first forces reach 0.15 eV/Å (rms) is also tested by a step off it, if any step is left.", "The values leave out spin–orbit coupling.", "The remaining notes are on the crystal's structure and ground state.", "The gap in r²SCAN is typically 20 to 30% too narrow, by our tests."], "caution": "Some of these results are doubtful; see the notes after them.", "values": {"barrier_eV": 0.46, "path_crosses_the_crystal": "along a", "hops_calculated_in_DFT": [{"between": "O2 and O1", "length_Å": 2.91, "saddle_above_the_lowest_form_eV": 0.46}, {"between": "O2 and O1", "length_Å": 2.89, "saddle_above_the_lowest_form_eV": 0.46}], "energy_above_the_lowest_form_eV": {"O2": 0.0, "O1": 0.27}, "neighbours_of_the_moving_ion": {"at_the_limiting_saddle": "1 Sn at 1.97 Å and 2 Sr at 2.41 to 2.45 Å", "nearest_other_atom_there": "O at 2.79 Å", "nearest_Sn_there_had_they_not_moved": "1.92 Å", "nearest_Sn_when_it_is_on_its_lattice_site": "2 at 2.05 Å"}, "by_the_learned_potential_alone": {"barrier_without_size_correction_eV": null, "energies_along_the_limiting_hop_without_size_correction_eV": [0.0, 0.02, 0.11, 0.35, 0.54, 0.31, 0.29], "limiting_hop_bows_by_Å": 0.3}}, "structure": {"cell": {"a": 5.719, "b": 12.534, "c": 5.806}, "sites": [["Sr", "8f", 0, 0.1469, 0.4873], ["Sn", "4a", 0, 0, 0], ["O", "8e", 0.25, 0.4834, 0.25], ["O", "8f", 0, 0.1628, 0.0466]], "relaxed_in": "r²SCAN", "starting_structure": "a calculated one from the Materials Project"}, "ground_state": {"method": "r²SCAN", "program": "dft", "energy_above_hull_meV_per_atom": 0, "magnetic_order": "none"}, "notes_on_the_results": {"notes": ["As the potential relaxes it in this supercell, without DFT, the vacancy is lowest at O2. It is 0.26 eV higher at O1.", "The barrier isn't corrected for the strain between the defect and its periodic copies, which is often worth 0.1 eV. The potential's correction, from a cell of 252 atoms (12.5 Å), wasn't applied, since its energies, on structures that it relaxed and DFT didn't, shift there against each other by up to 0.25 eV, which is more than strain would explain, so the cell's size may matter more than usual.", "On the potential's vacancy and saddle, r²SCAN found forces of 0.12 eV/Å (rms). Relaxing them in r²SCAN moved atoms by up to 0.05 Å. That took 1 step for the vacancy and 1 step for the saddle.", "Joining hops into one network in all three directions takes 1.60 eV, by a calculation that rests partly on structures which only the potential relaxed.", "The potential's own barrier has no value, since the top of a hop that may decide the barrier changes from 0.54 to 0.30 eV between supercells of 84 and 252 atoms. Taken as they stand, its energies give 0.54 eV in this supercell.", "The search follows a limited number of forms and hops, and can miss a lower path. Of 14 candidate hops, 9 were followed to a saddle."]}, "run_times": {"this_property": ["The learned potential PET-MAD, relaxations and nudged elastic bands for a vacancy's hops (83 atoms, at least 9 paths, minima and saddles relaxed again with 251 atoms): 22 min on 16 vCPUs (AMD EPYC).", "The learned potential PET-MAD, finite-difference Hessian to precondition DFT's steps, 4 runs (83 atoms): 70 to 88 s each on 4 vCPUs (AMD EPYC), summing to 5.3 min.", "r²SCAN single point, 8 runs (83 atoms, 1 k-point, charged cell): 23 to 28 s each on 4 vCPUs (AMD EPYC), summing to 3.4 min.", "Together these used 6.4 vCPU-hours."]}}